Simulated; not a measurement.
{"formula": "C8H14N4O", "space_group": "P-1", "property": "effective masses", "method": {"name": "r²SCAN+rVV10 without spin–orbit coupling or phonons, as the bare bands' conductivity masses, averaged over each edge's carriers at 300 K", "program": "The DFT code and BoltzTraP2 26.3.1"}, "notes": ["A carrier's mass is the harmonic mean over directions.", "The distance to the next band is the least at one k-point, among the states within 0.1 eV of the edge.", "A density-of-states mass gives the effective density of states at 300 K, and can lie under the conductivity mass where a band isn't parabolic.", "Values are capped at 50 mₑ. A heavier mass is only rough, and the interpolation's noise can make it far too light.", "Coordinates of k are in the reciprocal axes of the conventional cell.", "The remaining notes are on the crystal's structure and ground state.", "In a crystal of molecules, the gap in r²SCAN+rVV10 was typically 35 to 45% narrower than by G₀W₀ in our tests."], "values": {"electron_mass_mₑ": 5.9, "electron_masses_by_direction_mₑ": {"at 18° from [1−10]": 3.4, "at 15° from [101]": 4.8, "at 20° from [11−1]": "over 50"}, "electron_density_of_states_mass_mₑ": 10, "effective_density_of_conduction_states_at_300_K_per_cm3": 8.1e+20, "conduction_bottom_at": "zone-boundary point k = (0, 0, 0.5)", "distance_to_the_next_conduction_band_eV": 0.12, "hole_mass_mₑ": 7.8, "hole_masses_by_direction_mₑ": {"at 16° from [1−10]": 4.2, "at 18° from [101]": 11, "at 30° from [11−1]": 18}, "hole_density_of_states_mass_mₑ": 6.1, "effective_density_of_valence_states_at_300_K_per_cm3": 3.8e+20, "valence_top_at": "zone-boundary point k = (0.5, 0.5, 0.5)", "distance_to_the_next_valence_band_eV": 0.07}, "structure": {"cell": {"a": 5.675, "b": 8.677, "c": 10.106, "alpha": 66.91, "beta": 79.73, "gamma": 87.89}, "sites": [["C", "2i", 0.0265, 0.2685, 0.2157], ["C", "2i", 0.1766, 0.1375, 0.305], ["C", "2i", 0.2492, 0.1552, 0.4332], ["C", "2i", 0.2648, 0.8535, 0.1353], ["C", "2i", 0.2648, 0.6166, 0.3807], ["C", "2i", 0.3471, 0.2234, 0.7582], ["C", "2i", 0.4099, 0.7192, 0.2293], ["C", "2i", 0.4512, 0.61, 0.1407], ["H", "2i", 0.0102, 0.3758, 0.2465], ["H", "2i", 0.0583, 0.0608, 0.1064], ["H", "2i", 0.0991, 0.3134, 0.0984], ["H", "2i", 0.0967, 0.1885, 0.4984], ["H", "2i", 0.0862, 0.5815, 0.3735], ["H", "2i", 0.155, 0.783, 0.7674], ["H", "2i", 0.248, 0.6887, 0.4491], ["H", "2i", 0.2462, 0.3351, 0.7099], ["H", "2i", 0.2459, 0.1465, 0.8651], ["H", "2i", 0.3196, 0.0388, 0.5025], ["H", "2i", 0.3426, 0.6381, 0.946], ["H", "2i", 0.3585, 0.5021, 0.4308], ["H", "2i", 0.3865, 0.256, 0.3956], ["H", "2i", 0.3702, 0.1513, 0.6901], ["O", "2i", 0.429, 0.5171, 0.8312], ["N", "2i", 0.1788, 0.9858, 0.1654], ["N", "2i", 0.2202, 0.8281, 0.0232], ["N", "2i", 0.2453, 0.0067, 0.2811], ["N", "2i", 0.3342, 0.6794, 0.0287]], "relaxed_in": "r²SCAN+rVV10", "starting_structure": "a measured one from the Crystallography Open Database"}, "ground_state": {"method": "r²SCAN+rVV10", "program": "dft", "energy_above_hull_meV_per_atom": 202, "magnetic_order": "none"}, "notes_on_the_results": {"notes": ["Electrons, whose edge lies at the zone-boundary point k = (0, 0, 0.5): 3.41 mₑ at 18° from [1−10], 4.79 at 15° from [101] and 100 at 20° from [11−1], with a harmonic mean of 5.86. Their density-of-states mass, with all bands and valleys, is 10.2 mₑ. At the edge's own wavevector, the next band lies 0.30 eV higher. Among the states within 0.1 eV of the edge, that vertical distance falls to about 0.12 eV.", "The remaining notes are on the crystal's structure and ground state.", "Its volume ends 10% smaller than in the measured structure from which it began. The calculation leaves out thermal and zero-point expansion."], "on_the_method": {"known_error": "We have no test on crystals of molecules or on bands as narrow as its electrons' and holes', whose masses depend strongly on the functional, and whose real carriers often hop as small polarons."}}, "run_times": {"this_property": ["r²SCAN+rVV10 single point with band energies, 6 runs (54 atoms, 24 k-points): from 8 s (bands at 1 k-point) to 32 s (bands at 320 k-points) on 16 vCPUs, summing to 2.0 min.", "BoltzTraP2, band interpolation and Boltzmann transport (54 atoms, 4 bands, 374 irreducible k-points): 3 s on 4 vCPUs (AMD EPYC).", "Together these used 33 vCPU-minutes."]}}